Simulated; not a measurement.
{"formula": "FeTe6O13", "space_group": "P-1", "property": "dielectric response", "method": {"name": "r²SCAN+U (U = 2.5 eV on Fe) finite displacements for the vibrations and the Born charges, by forces and Berry phases, and HSE06 perturbation theory for the electronic permittivity, at 0 K, in its magnetic order and averaged over that order's domains", "program": "dft", "known_error": "In our tests of this method on magnetic insulators in which HSE06 gave a value, most of them with a U, the electronic permittivity was typically 5% from the measured one (12 crystals, whose mean errors reached 10%), and the static one typically 7% (15, many measured at room temperature, whose mean errors reached 21%)."}, "notes": ["Perturbation theory here doesn't take r²SCAN with spin, so the electronic permittivity is HSE06's, on the same structure.", "The indices and the reflectance, at normal incidence, hold well below the gap and above the vibrations, and the polarisability is by Clausius and Mossotti's relation. A single permittivity is a mean over directions, and the single index and the reflectance follow from the mean electronic permittivity. The principal indices are listed lowest first, and the birefringence is their spread.", "Tensors have x along a and y in the plane of a and b, and a Born tensor is that of the atom at its site's listed position, with a row for each direction of the field. An element's sites are numbered in the structure's order.", "The listed frequencies are harmonic, at Γ and transverse, with each degenerate set given once. Stability away from Γ wasn't calculated.", "The values leave out spin–orbit coupling.", "The remaining notes are on the crystal's structure and ground state.", "The crystal's structure is within 0.1 Å of space group R-3.", "In our tests on oxides, the gap in r²SCAN with a U missed measured ones by 0.5 eV on average, and was about as often too wide as too narrow.", "r²SCAN+U can choose the wrong magnetic order, or give one to a crystal that really has none.", "With a U, an order of the d orbitals can distort a crystal far more than it really does."], "values": {"static_permittivity": 28.8, "electronic_permittivity": 4.65, "ionic_permittivity": 24.2, "refractive_index": 2.16, "principal_refractive_indices": [2.074, 2.196, 2.198], "birefringence": 0.124, "reflectance_below_the_gap": 0.134, "electronic_polarisability_Å3_per_formula_unit": 38.1, "static_permittivity_tensor": [[24.4, -14.2, -4.5], [-14.2, 35.2, -6.2], [-4.5, -6.2, 26.9]], "electronic_permittivity_tensor": [[4.54, -0.21, -0.16], [-0.21, 4.68, -0.12], [-0.16, -0.12, 4.73]], "born_charges_e": [{"site": "Fe", "mean": 2.54, "tensor": [[2.58, -0.05, 0.01], [-0.01, 2.49, -0.13], [0.01, -0.08, 2.53]]}, {"site": "Te1", "mean": 4.64, "tensor": [[3.29, -0.87, 0.26], [-1.72, 5.06, -0.89], [1.18, 0.12, 5.57]]}, {"site": "Te2", "mean": 4.64, "tensor": [[4.1, -1.25, -1.76], [0.19, 5.9, 0.68], [-1.23, 0.13, 3.91]]}, {"site": "Te3", "mean": 4.37, "tensor": [[5.4, -0.24, -0.28], [-0.37, 4.23, 0.62], [-0.97, 0.22, 3.5]]}, {"site": "Te4", "mean": 4.64, "tensor": [[5.43, 0.02, -0.23], [-0.72, 3.25, -0.89], [-1.54, -1.58, 5.25]]}, {"site": "Te5", "mean": 4.41, "tensor": [[3.56, -0.4, 0.31], [0.3, 5.65, -0.28], [0.69, -0.37, 4.03]]}, {"site": "Te6", "mean": 4.39, "tensor": [[4.16, 0.51, -0.11], [-0.02, 3.32, -0.48], [0.18, 0.06, 5.69]]}, {"site": "O1", "mean": -2.07, "tensor": [[-2.1, -0.15, -0.41], [-1.01, -2.41, -0.13], [-0.11, 0.4, -1.71]]}, {"site": "O2", "mean": -2.02, "tensor": [[-3.01, 0.15, -0.71], [-0.05, -1.65, -0.68], [0.38, -0.45, -1.4]]}, {"site": "O3", "mean": -2.42, "tensor": [[-1.64, 0.39, -0.11], [0.3, -3.17, 1.84], [-0.29, 1.44, -2.46]]}, {"site": "O4", "mean": -2.43, "tensor": [[-2.85, 1.85, 0.25], [1.44, -2.76, -0.54], [0.45, -0.5, -1.69]]}, {"site": "O5", "mean": -2.08, "tensor": [[-2.0, -0.37, 0.2], [-0.48, -1.83, -0.1], [-0.63, -0.82, -2.4]]}, {"site": "O6", "mean": -2.38, "tensor": [[-1.71, -0.16, 0.21], [0.57, -3.69, 1.52], [-0.34, 1.09, -1.75]]}, {"site": "O7", "mean": -2.42, "tensor": [[-1.8, -0.16, 1.16], [0.05, -1.58, 0.03], [1.52, -0.13, -3.89]]}, {"site": "O8", "mean": -2.38, "tensor": [[-3.36, 1.75, 0.74], [1.0, -1.98, -0.66], [0.17, -0.28, -1.8]]}, {"site": "O9", "mean": -2.05, "tensor": [[-2.72, -0.45, -0.72], [0.39, -1.85, -0.13], [-0.04, -0.26, -1.59]]}, {"site": "O10", "mean": -2.08, "tensor": [[-1.98, -0.03, -0.38], [-1.03, -2.81, 0.44], [-0.74, 0.11, -1.43]]}, {"site": "O11", "mean": -2.86, "tensor": [[-2.25, 0.75, 1.4], [1.55, -3.0, -0.04], [0.38, 1.35, -3.32]]}, {"site": "O12", "mean": -2.06, "tensor": [[-1.82, -0.98, -0.23], [-0.41, -1.51, 0.14], [-0.17, -0.77, -2.84]]}, {"site": "O13", "mean": -2.38, "tensor": [[-1.29, -0.31, 0.4], [0.04, -1.65, -0.33], [1.09, 0.34, -4.2]]}], "infrared_active_frequencies_cm-1": [34, 57, 72, 73, 79, 79, 84, 93, 97, 115, 117, 132, 137, 155, 160, 166, 170, 192, 196, 197, 209, 211, 216, 227, 229, 233, 251, 252, 272, 282, 284, 304, 312, 334, 336, 350, 354, 355, 367, 375, 378, 441, 466, 477, 485, 558, 570, 578, 600, 631, 640, 698, 700, 728, 761, 779, 780], "permittivity_that_each_adds": [4.53, 0.29, 0.99, 0.32, 2.16, 2.64, 0.14, 0.06, 0.53, 0.07, 0.04, 1.26, 0.78, 0.06, 0.61, 0.76, 0.47, 0.06, 0.43, 0.55, 0.03, 0.06, 0.02, 1.12, 1.31, 0.15, 0.21, 0.1, 0.01, 0.04, 0.21, 1.02, 1.0, 0.25, 0.11, 0.17, 0.13, 0.09, 0.01, 0.0, 0.0, 0.01, 0.0, 0.0, 0.03, 0.29, 0.21, 0.23, 0.26, 0.06, 0.05, 0.09, 0.08, 0.01, 0.04, 0.0, 0.0], "other_optical_frequencies_cm-1": [52, 53, 65, 74, 84, 96, 121, 123, 124, 138, 139, 140, 151, 151, 165, 166, 169, 171, 173, 175, 201, 202, 209, 223, 224, 239, 244, 256, 257, 271, 287, 296, 297, 309, 310, 313, 352, 356, 365, 394, 400, 403, 429, 430, 453, 494, 499, 502, 573, 606, 626, 644, 660, 662, 699, 706, 711, 752, 764, 765], "highest_polar_longitudinal_frequency_cm-1": 786}, "structure": {"cell": {"a": 8.692, "b": 8.721, "c": 8.731, "alpha": 71.92, "beta": 72.01, "gamma": 72.11}, "sites": [["Fe", "2i", 0.2431, 0.2422, 0.2428], ["Te", "2i", 0.031, 0.9209, 0.3229], ["Te", "2i", 0.0777, 0.6773, 0.9706], ["Te", "2i", 0.1668, 0.4871, 0.5575], ["Te", "2i", 0.3248, 0.0295, 0.9202], ["Te", "2i", 0.4418, 0.8331, 0.5135], ["Te", "2i", 0.4876, 0.5577, 0.1663], ["O", "2i", 0.0441, 0.383, 0.1342], ["O", "2i", 0.101, 0.4224, 0.3973], ["O", "2i", 0.11, 0.8751, 0.8008], ["O", "2i", 0.1257, 0.1986, 0.8887], ["O", "2i", 0.1366, 0.0418, 0.3837], ["O", "2i", 0.1972, 0.699, 0.4453], ["O", "2i", 0.2003, 0.8889, 0.1253], ["O", "2i", 0.3001, 0.5551, 0.8045], ["O", "2i", 0.385, 0.1357, 0.0405], ["O", "2i", 0.3973, 0.1011, 0.422], ["O", "2i", 0.4118, 0.4112, 0.4109], ["O", "2i", 0.4213, 0.3975, 0.1016], ["O", "2i", 0.446, 0.196, 0.6983]], "relaxed_in": "r²SCAN+U (U = 2.5 eV on Fe)", "starting_structure": "a calculated one from the Materials Project"}, "ground_state": {"method": "r²SCAN+U", "program": "dft", "energy_above_hull_meV_per_atom": 2, "magnetic_order": "antiferromagnetic"}, "notes_on_the_results": {"notes": ["Of the 24.2 that the ions add to the mean permittivity, 4.53 comes from the vibration at 34 cm⁻¹ (kinetic energy 77% Te and 23% O), 2.64 from that at 79 cm⁻¹ (72% Te and 27% O) and 2.16 from that at 79 cm⁻¹ (74% Te and 25% O). The polar vibrations' mean frequency, weighted by what each adds and taken over inverse squares, is 67 cm⁻¹.", "The lowest optical vibration's kinetic energy is 77% Te and 23% O, and the highest one's 92% O.", "The structure's symmetry forbids piezoelectricity.", "A comparison in PBEsol, with a U of 3.5 eV on Fe, on the crystal relaxed again, gave no result. One of its runs stopped before its end. That relaxation, and any run in PBEsol with phonons or Berry phases, count in this record's times, but not in its values.", "The remaining notes are on the crystal's structure and ground state.", "The crystal's relaxation began in space group R-3 with 40 atoms in the primitive cell, and didn't keep that symmetry."]}, "run_times": {"this_property": ["r²SCAN+U finite-difference Γ-point phonons with their ground state (40 atoms, 3×3×3 k-mesh, spin-polarised): 3.3 h on 16 vCPUs (AMD EPYC).", "r²SCAN+U single point with Berry-phase polarisation, 241 runs (40 atoms, 4×4×4 k-mesh, spin-polarised): 1.8 to 5.0 min each on 16 vCPUs (AMD EPYC), summing to 13 h.", "HSE06 single point (40 atoms, 8 k-points, spin-polarised): 45 min on 16 vCPUs (AMD EPYC).", "HSE06 DFPT permittivity and Born charges with their ground state (40 atoms, 8 k-points, further k-points of its own for the field's response, spin-polarised): 20 min on 32 vCPUs (AMD EPYC).", "PBEsol+U single point, 2 runs (40 atoms, 3×3×3 k-mesh, spin-polarised): 44 to 51 s each on 16 vCPUs (AMD EPYC).", "PBEsol+U search for the lowest filling of the orbitals (40 atoms, 8 k-points, spin-polarised, light settings): 99 s on 4 vCPUs (AMD EPYC).", "PBEsol+U relaxation, 2 runs (40 atoms, spin-polarised): 2.4 min (3×3×3 k-mesh, 10 steps) and 2.8 min (80 k-points, 2 steps) on 16 vCPUs (AMD EPYC).", "PBEsol+U single point with band energies, 3 runs (40 atoms, 80 k-points, spin-polarised): from 2.5 min (bands at 54 k-points) to 4.0 min (bands at 105 k-points) on 16 vCPUs (AMD EPYC), summing to 10 min.", "PBEsol+U DFPT Γ-point phonons, permittivity and Born charges with their ground state, unfinished (40 atoms, 36 k-points, spin-polarised): 10 h on 16 vCPUs (AMD EPYC).", "Together these used 450 vCPU-hours."]}}